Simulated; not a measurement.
{"formula": "KTlSnTe2", "space_group": "C2/m", "property": "Mössbauer parameters", "of": {"nucleus": "119Sn"}, "method": {"name": "r²SCAN+rVV10", "program": "dft", "known_error": "In our tests its isomer shifts missed 27 measured ones by 0.12 mm/s on average, and its splittings were typically a quarter off, and too large for tin(II)."}, "notes": ["The parameters are for atoms at rest. Velocities are for the γ ray of 23.87 keV. The splitting has the sign of eQVzz, for the excited level's tabulated quadrupole moment Q of −132 mb (Stone, IAEA, INDC(NDS)-0833, 2021).", "The isomer shift is against CaSnO₃ or SnO₂, from the density at the nucleus by a straight line that is fitted to the measured shifts of 27 sites. How well it ranks similar crystals hasn't been tested.", "Spin–orbit coupling is left out, which can move the gradients at and beside Tl, Sn and Te. In our tests it moved some heavy elements' by next to nothing, and Bi's in Bi₂Se₃ by over half."], "caution": "The crystal's structure or ground state is in some doubt; see the notes after the results.", "structure": {"cell": {"a": 16.708, "b": 5.36, "c": 9.326, "beta": 116.15}, "sites": [["K", "4i", 0.1173, 0, 0.2998], ["Tl", "4i", 0.2622, 0, 0.8009], ["Sn", "4i", 0.4482, 0, 0.2494], ["Te", "4i", 0.1205, 0, 0.928], ["Te", "4i", 0.3545, 0, 0.442]], "relaxed_in": "r²SCAN+rVV10", "starting_structure": "a calculated one from the Alexandria database"}, "values": {"sites": {"Sn": {"isomer_shift_mm_per_s": 3.34, "quadrupole_splitting_mm_per_s": 0.94, "Vzz_1e21_V_per_m2": -10.9, "asymmetry": 0.46, "Vzz_axis": "towards a neighbouring Te"}}}, "ground_state": {"method": "r²SCAN+rVV10", "program": "dft", "energy_above_hull_meV_per_atom": 92, "magnetic_order": "none"}, "notes_on_the_results": {"notes": ["By Löwdin's projections, Sn's valence shell holds 1.83 s and 2.00 p electrons, of which the p orbital along the axis of Vzz holds 0.71 electrons, and the two across it 0.64 each on average. These counts move charge from anions to cations, so they compare only between sites with like neighbours, and to about 0.03 electron. In our tests an imbalance of under 0.2 electron followed the gradient poorly. In a few test crystals an s electron was worth about +3.6 mm/s of shift, and a p electron −0.4.", "The remaining notes are on the crystal's structure and ground state.", "In r²SCAN+rVV10, a gap as narrow as this crystal's is often half the real one, or less."]}, "run_times": {"this_property": ["r²SCAN+rVV10 single point with electric field gradients (10 atoms, 108 k-points): 17 s on 16 vCPUs (Intel Xeon).", "r²SCAN+rVV10 single point (10 atoms, 108 k-points): 21 s on 16 vCPUs (Intel Xeon).", "Together these used 10 vCPU-minutes."]}}